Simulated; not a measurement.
{"formula": "Ga2Se3", "space_group": "Cc", "property": "relaxed structure and ground state", "method": {"name": "vdW-DF-cx", "program": "VASP 6.6.1", "in_general": "The crystal is relaxed with density functional theory in VASP, a plane-wave PAW code, using vdW-DF-cx, a nonlocal van der Waals functional, with spin. DFT starts from a learned potential's guess (PET-MAD or PET-OMat) where that lies near the starting structure, and from the starting structure too where the guess goes far. A few collinear magnetic orders are tried wherever a moment survives, and the relaxation keeps the starting symmetry unless such an order lowers it. All this is at 0 K, for perfectly ordered crystals, without zero-point energy, spin–orbit coupling or a Hubbard U. VASP gives the energies, forces and stresses, and our own optimiser moves the atoms and the cell, with the stress corrected for the finite cutoff."}, "values": {"volume_Å3_per_atom": 24.51, "density_g_per_cm3": 5.1, "formation_energy_eV_per_atom": -0.553, "band_gap_eV": 1.01, "least_direct_gap_eV": 1.01, "magnetic_order": "none"}, "structure": {"cell": {"a": 6.67, "b": 11.661, "c": 6.657, "beta": 108.75}, "sites": [["Ga", "4a", 0, 0.0855, 0], ["Ga", "4a", 0.0305, 0.2523, 0.504], ["Se", "4a", 0.128, 0.4198, 0.3573], ["Se", "4a", 0.1399, 0.264, 0.8937], ["Se", "4a", 0.1735, 0.0783, 0.3885]], "relaxed_in": "vdW-DF-cx", "starting_structure": "a measured one from the Crystallography Open Database", "before_relaxation": {"space_group": "Cc", "cell": {"a": 6.66, "b": 11.65, "c": 6.66, "beta": 108.12}, "sites": [["Ga", "4a", 0, 0.0798, 0], ["Ga", "4a", 0.0301, 0.2568, 0.5033], ["Se", "4a", 0.1312, 0.4207, 0.3632], ["Se", "4a", 0.1411, 0.2572, 0.8927], ["Se", "4a", 0.1678, 0.0818, 0.3884]]}}, "measured": ["Measured at an unlisted temperature: a = 6.660 Å, b = 11.650 Å, c = 6.660 Å and β = 108.12° (Acta Crystallographica C 39, 968, 1983; COD 2020137). The relaxed volume is 0.2% smaller. In the measured cell, the relaxed fractional coordinates put every atom within 0.09 Å of its measured place."], "notes_on_the_results": {"notes": ["Relaxed Ga₂Se₃: space group Cc, 10 atoms in the primitive cell, 24.51 Å³ per atom, 5.10 g/cm³", "Neighbours: Ga1 has 4 Se (1 at 2.36, 2 at 2.47 and 1 at 2.48 Å) [GaSe₄ tetrahedron, angles 100 to 120°]. Ga2 has 4 Se at 2.37 to 2.48 Å [GaSe₄ tetrahedron, angles 104 to 111°]. Se1 has 2 Ga at 2.36 and 2.37 Å (102° apart). Se2 has 3 Ga (1 at 2.46 and 2 at 2.48 Å). Se3 has 3 Ga at 2.47 Å. The shortest Ga–Ga distance is 3.67 Å.", "Formation energy: −0.553 eV per atom, from α-Ga (space group Cmce) and trigonal Se (space group P3_121).", "Magnetism: no moments survive from a start with parallel spins.", "Band gap (vdW-DF-cx): 1.01 eV, direct, at Γ."]}, "run_times": {"this_calculation": ["VASP, vdW-DF-cx single point, 2 runs (10 atoms): 55 s (3×3×3 k-mesh, spin-polarised, light settings) and 68 s (100 k-points) on 16 vCPUs.", "The learned potential PET-OMat, finite-difference Hessian to precondition DFT's relaxation (10 atoms): 8 s on 4 vCPUs (AMD EPYC).", "VASP, vdW-DF-cx relaxation (10 atoms, 3×3×3 k-mesh, 4 steps): 96 s on 16 vCPUs (Intel Xeon).", "VASP, vdW-DF-cx single point with band energies (10 atoms, 36 k-points, bands at 102 k-points): 1.8 min on 16 vCPUs (Intel Xeon).", "Together these used 88 vCPU-minutes."]}}